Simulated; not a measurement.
{"formula": "MgTi2In2", "space_group": "P4/mbm", "property": "electric field gradients and quadrupole couplings", "method": {"name": "r²SCAN", "program": "dft", "known_error": "In our tests on 74 crystals, none a known magnet or with a U, 83 quadrupole couplings lay typically 10% from the measured ones, but small ones can be far off, and in four salts with nearly degenerate d orbitals Fe's Mössbauer splittings were mostly 1.6 to 3 times too large."}, "notes": ["The gradients are for atoms at rest. Vzz is the tensor's principal value of largest size. A coupling is the size of eQVzz/h, for the isotope's tabulated quadrupole moment Q (Stone, IAEA, INDC(NDS)-0833, 2021).", "Spin–orbit coupling is left out, which can move the gradients at and beside In. In our tests it moved some heavy elements' by next to nothing, and Bi's in Bi₂Se₃ by over half.", "The gradients are those of the magnetic state, whose order, uneven filling of the orbitals or slight distortion can give a site a gradient or an asymmetry that the structure's symmetry forbids. Where it makes a site's atoms differ, the largest is given. An NQR line leaves out the hyperfine field of that order, which would split it.", "The remaining notes are on the crystal's structure and ground state.", "r²SCAN can give a metal moments that are too large, or that the real one lacks, and can choose the wrong order."], "caution": "Some of these results are doubtful; see the notes after them.", "values": {"sites": {"Mg": {"Vzz_1e21_V_per_m2": 0.15, "asymmetry": 0.0, "isotope": "25Mg", "quadrupole_coupling_size_MHz": 0.713, "highest_NQR_line_MHz": 0.214}, "Ti": {"Vzz_1e21_V_per_m2": -4.74, "asymmetry": 0.5, "isotope": "49Ti", "quadrupole_coupling_size_MHz": 28.3, "highest_NQR_line_MHz": 5.91}, "In": {"Vzz_1e21_V_per_m2": 3.92, "asymmetry": 0.05, "Vzz_axis": "along c", "isotope": "115In", "quadrupole_coupling_size_MHz": 73.2, "highest_NQR_line_MHz": 12.2}}}, "structure": {"cell": {"a": 7.701, "c": 3.509}, "sites": [["Mg", "2a", 0, 0, 0], ["Ti", "4h", 0.1674, 0.6674, 0.5], ["In", "4g", 0.3664, 0.8664, 0]], "relaxed_in": "r²SCAN", "starting_structure": "a guess, made by putting other elements into a structure that a learned potential had relaxed, and scaling its cell"}, "ground_state": {"method": "r²SCAN", "program": "dft", "energy_above_hull_meV_per_atom": 167, "magnetic_order": "antiferromagnetic"}, "notes_on_the_results": {"notes": ["By Löwdin's projections, In's p orbital along the axis of Vzz holds 0.87 electrons, and the two across it 0.98 each on average. These counts move charge from anions to cations, so they compare only between sites with like neighbours, and to about 0.03 electron. In our tests an imbalance of under 0.2 electron followed the gradient poorly.", "At Mg and Ti, a coarser mesh of k-points may change the gradient by up to a quarter, or by 0.04 × 10²¹ V/m² where it is small.", "The remaining notes are on the crystal's structure and ground state.", "The crystal's relaxation moved far from the starting structure."]}, "run_times": {"this_property": ["r²SCAN single point with electric field gradients, 2 runs (20 atoms, spin-polarised): 36 s (250 k-points) and 47 s (432 k-points) on 16 vCPUs (AMD EPYC).", "r²SCAN single point (20 atoms, 250 k-points, spin-polarised): 47 s on 16 vCPUs (AMD EPYC).", "Together these used 35 vCPU-minutes."]}}